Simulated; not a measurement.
{"formula": "Fe7CoN2", "space_group": "Fm-3m", "property": "Bader charges", "method": {"name": "r²SCAN, with Bader's analysis of the density", "program": "our DFT code", "known_error": "In our tests on over 100 crystals, our DFT code's and VASP's mean charges of an element differed by 0.01 e in the median, and by about 0.3 e at most, in perchlorates, where our DFT code's match a calculation with all the electrons."}, "notes": ["Sites are numbered by element in the order of the structure's list, and are given only where an element's atoms differ by 0.05 e or more.", "A Bader charge is not an oxidation state: in a salt it's usually smaller, and in an alloy it also counts how the atoms share the space.", "Our own script averages the atoms' charges, and gives any maximum of the density on a bond between two like atoms of a non-metal or metalloid to those atoms.", "Electrons between the atoms, as in an electride, count as an atom's unless the density has a maximum there.", "The remaining notes are on the crystal's structure and ground state.", "r²SCAN can give a metal moments that are too large, or that the real one lacks, and can choose the wrong order."], "structure": {"cell": {"a": 7.565}, "sites": [["Fe", "4a", 0, 0, 0], ["Fe", "24d", 0, 0.25, 0.25], ["Co", "4b", 0.5, 0.5, 0.5], ["N", "8c", 0.25, 0.25, 0.25]], "relaxed_in": "r²SCAN", "starting_structure": "a calculated one, made by putting other elements into a structure from the Materials Project or the Crystallography Open Database and relaxing it with the learned potential PET-OMat"}, "values": {"mean_charges_e": {"Fe": 0.46, "Co": -0.13, "N": -1.56}, "charges_of_unlike_sites_e": {"Fe1": 0.14, "Fe2": 0.52}, "mean_basin_volumes_Å3": {"Fe": 11.2, "Co": 13.5, "N": 8.2}}, "ground_state": {"method": "r²SCAN", "program": "our DFT code", "energy_above_hull_meV_per_atom": 74, "magnetic_order": "ferromagnetic"}, "run_times": {"this_property": ["Our DFT code, r²SCAN single point with Bader charges (10 atoms, 9×9×9 k-mesh, spin-polarised): 47 s on 4 vCPUs (AMD EPYC)."]}}